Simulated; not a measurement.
{"formula": "SrCa3O4", "space_group": "Pm-3m", "property": "point defect", "of": {"defect": "interstitial Ca"}, "method": {"name": "HSE06 supercell at one k-point, with the atoms held where r²SCAN left them after a search in PBEsol, and corrected for its size", "program": "VASP 6.6.1, with our DFT code for the band gap and the permittivities, and pydefect 0.10.1 for the correction"}, "notes": ["Charges from +2 to 0 were calculated, in a supercell of 64 atoms whose images lie 9.8 Å apart. There, at one mean-value k-point, away from Γ, VASP relaxed four defect structures with PBEsol, and then, with r²SCAN, the best at each charge that the defect held. A relaxation stops, often at its first step in the second functional, once it is predicted to gain under 4 meV more in the first or 8 meV in the second, and that gain is counted. One that runs out of steps may have up to 50 meV left. The size correction (after Kumagai and Oba) uses a static permittivity of 18.2.", "Only its likeliest places were calculated, so a lower one may have been missed. Only the nearest neighbours are listed, so longer bonds may be left out.", "The remaining notes are on the crystal's structure and ground state.", "The gap in r²SCAN is typically 20 to 30% too narrow, by our tests."], "caution": "Some of these results are doubtful; see the notes after them.", "structure": {"cell": {"a": 4.901}, "sites": [["Sr", "1a", 0, 0, 0], ["Ca", "3c", 0, 0.5, 0.5], ["O", "1b", 0.5, 0.5, 0.5], ["O", "3d", 0.5, 0, 0]], "relaxed_in": "r²SCAN", "starting_structure": "a calculated one from the Materials Project"}, "values": {"host_band_gap_eV": 5.03, "stable_charges": null, "transition_levels": [{"charges": "+2/+1", "above_valence_band_eV": null, "below_conduction_band_eV": null}, {"charges": "+1/0", "above_valence_band_eV": null, "below_conduction_band_eV": null}]}, "ground_state": {"method": "r²SCAN", "program": "our DFT code", "energy_above_hull_meV_per_atom": 45, "magnetic_order": "none"}, "notes_on_the_results": {"notes": ["VASP then ran HSE06 on two of the defect's structures and on the perfect cell, with the atoms held. Those are the states that were stable in r²SCAN or might become so, and the hybrid hasn't tested any other charge. The valence-band top is the perfect cell's highest level, moved by r²SCAN's step from its k-point to the true top, and the gap of 5.0 eV is HSE06's by our DFT code.", "As the Fermi level rises through the gap, the defect's charge seems to go from +2 to +1, then 0. (+2/+1) isn't settled: at a charge of +1, the study in r²SCAN, with self-interaction taken out, traps its electron, and the hybrid binds it less than that study does, and by under 0.6 eV if at all, on a structure from that study. (+1/0) isn't settled: at a charge of +1, the study in r²SCAN, with self-interaction taken out, traps its electron, and the hybrid binds it less than that study does, and by under 0.6 eV if at all, on a structure from that study. It isn't known whether the defect can turn negative.", "Counting from the valence-band top, the study from r²SCAN's energies, in the same gap, has (+2/+1) at 4.34 eV; (+1/0) not settled. That study's energy at a charge of +1 isn't plain r²SCAN's, whose self-interaction tends to spread a carrier. The trapped electron's energy is taken from its orbital, as calculated in the same structure without that carrier. Not all of that study's levels are settled.", "At a charge of +2, it has 4 O at 2.15 Å and 3 Ca at 2.57 Å.", "With self-interaction taken out, the study in r²SCAN traps an electron 0.68 eV from the conduction-band bottom, at a charge of +1. Methods can differ by half an eV or more on such a carrier, even on one structure.", "These further numbers aren't settled. A state at a charge of +1 isn't counted, since a carrier is bound less than in r²SCAN with its self-interaction taken out. If it is counted, then by HSE06's own states, at +2 and +1, (+2/+1) lies 0.34 eV below the conduction-band bottom.", "HSE06 often makes so wide a gap too narrow, by a few tenths of an eV or, in the widest, by over 2 eV, so levels may lie further from one edge or both than is given, and one just inside the true gap may be missed."], "on_the_method": {"known_error": "This sort of defect wasn't checked systematically, but donors' levels deeper than 0.1 eV were 0.3 eV from measured ones on average, and anion vacancies' 0.5 eV."}}, "run_times": {"this_property": ["Our DFT code, r²SCAN single point (8 atoms, 5×5×5 k-mesh): 4 s on 4 vCPUs (Intel Xeon 6975P-C).", "Our DFT code, HSE06 single point (8 atoms, 54 k-points): 6 s on 16 vCPUs (Intel Xeon).", "Our DFT code, r²SCAN single point with band energies (8 atoms, 256 k-points, bands at 4 k-points): 6 s on 4 vCPUs (Intel Xeon 6975P-C).", "Our DFT code, r²SCAN DFPT Γ-point phonons, permittivity and Born charges with their ground state (8 atoms, 5×5×5 k-mesh, further k-points of its own for the field's response): 37 s on 4 vCPUs (Intel Xeon Platinum 8375C).", "pydefect, finite-size charge corrections, 10 runs: 2 to 6 s each on 4 vCPUs, summing to 32 s.", "Its runs, timed or not, include those on the perfect crystal, and the semilocal search for the defect's structures."]}}